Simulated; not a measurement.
{"formula": "Cu2ZnSiS4", "space_group": "Pc", "property": "surface energy and band edges", "of": {"face": "(0 1 1)", "terminations": ["CuS, with ZnS at 0.37 Å beneath it as cut", "Cu, with S at 0.08 Å beneath it as cut"]}, "method": {"name": "r²SCAN on a slab", "program": "dft"}, "notes": ["The cut breaks 6.7 Cu–S (2.30 to 2.33 Å) and 3.4 Zn–S (2.32 to 2.34 Å) bonds per nm², for the two new faces together.", "The slab's two sides differ, so its energy and stress are their means, and any pair of numbers is in the order of the terminations.", "The slab is bare and stoichiometric. A learned potential (PET-OMat) chose its cut.", "The remaining notes are on the crystal's structure and ground state.", "r²SCAN puts Cu's and Ag's filled d levels too high, so such a compound's gap is typically 0.6 to 1.1 eV too narrow, and can close."], "caution": "Some of these results are doubtful; see the notes after them.", "structure": {"cell": {"a": 6.112, "b": 6.368, "c": 9.575, "beta": 129.64}, "sites": [["Cu", "2a", 0, 0.1542, 0], ["Cu", "2a", 0.2458, 0.329, 0.7508], ["Zn", "2a", 0.747, 0.3254, 0.2467], ["Si", "2a", 0.5033, 0.1732, 0.499], ["S", "2a", 0.1566, 0.175, 0.5034], ["S", "2a", 0.3762, 0.3297, 0.2586], ["S", "2a", 0.6209, 0.1424, 0.9947], ["S", "2a", 0.8625, 0.3263, 0.7397]], "relaxed_in": "r²SCAN", "starting_structure": "a calculated one from the Materials Project", "slab": {"atoms": 80, "thickness_A": 24.1, "surface_cell": {"a": 6.11, "b": 9.74, "gamma": 90.0}}}, "values": {"mean_surface_energy_J_per_m2": null, "ionisation_energy_eV": null, "electron_affinity_eV": null}, "ground_state": {"method": "r²SCAN", "program": "dft", "energy_above_hull_meV_per_atom": 0, "magnetic_order": "none"}, "notes_on_the_results": {"notes": ["As cut, the slab has an electric field inside, from a polar cut or from charge that passes between its sides, and it wasn't relaxed. Another termination of this face needn't have one. Such a field tilts a slab's levels, and makes its energy depend on its thickness. So its figures are unreliable, and none is given as a value."], "on_the_method": {"known_error": "None applies, since it gives no value."}}, "run_times": {"this_property": ["The learned potential PET-OMat, first guess at the structure, which DFT may not use (16 atoms): 9 s on 4 vCPUs (AMD EPYC).", "The learned potential PET-OMat, screening and relaxations of candidate slabs, 5 runs (at most 128 atoms): from 43 s (1 face) to 6.3 min (16 faces) on 16 vCPUs (AMD EPYC), summing to 11 min.", "r²SCAN relaxation in a fixed cell (32 atoms, 9 k-points, cell with vacuum, 5 steps): 57 s on 4 vCPUs (Intel Xeon 6975P-C).", "r²SCAN relaxation in a fixed cell (48 atoms, 9 k-points, cell with vacuum, 4 steps): 41 s on 16 vCPUs (Intel Xeon).", "r²SCAN single point, 7 runs: from 22 s (32 atoms, 4 k-points, cell with vacuum) to 39 s (32 atoms, 12 k-points, cell with vacuum) on 4 vCPUs, summing to 3.1 min.", "r²SCAN single point, 17 runs: from 28 s (48 atoms, 16 k-points, cell with vacuum) to 11 min (144 atoms, 27 k-points, cell with vacuum) on 16 vCPUs (AMD EPYC), summing to 46 min.", "r²SCAN single point with band energies (48 atoms, 12 k-points, bands at 20 k-points, cell with vacuum): 66 s on 16 vCPUs (AMD EPYC).", "r²SCAN single point with band energies (16 atoms, 36 k-points, bands at 1 k-point): 15 s on 4 vCPUs (AMD EPYC).", "HSE06 single point with band energies (16 atoms, 36 k-points, bands at 3 k-points): 45 s on 16 vCPUs (AMD EPYC).", "HSE06 single point (32 atoms, 4 k-points, cell with vacuum): 4.2 min on 16 vCPUs (AMD EPYC).", "Together these used 17 vCPU-hours.", "These runs were for 7 cuts of its faces together."]}}